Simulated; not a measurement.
{"formula": "Co5Pt", "space_group": "Cm", "property": "magnetic ground state among collinear orders", "method": {"name": "r²SCAN", "program": "dft", "known_error": "On metals of V to Ni other than oxides and halides in our tests, it told rightly whether a magnet has a net moment or is an antiferromagnet in 82 of 96, made strong magnets' net moments 14% too large on average, and gave moments to 13 of 22 that have no magnetic order. Its competing phases and elements may have used any of our builds. Put on one zero, their energies agreed within 0.13 meV per atom in nine of ten, but about one magnetic run in fifty ended in another state."}, "notes": ["The moments are spins alone, and a site's is that within a sphere whose radius is about 0.4 of its atom's shortest bond.", "A label such as Co1 counts that element's sites, in the structure's order.", "The values with spin–orbit coupling rest on a further run, with no atom moved and the spins started along c. All the others leave it out.", "Moments that are too large can reverse the polarisation's sign, as they do in iron.", "r²SCAN puts the magnetic metals Cr, Fe and Co too low in energy beside many of their compounds, so one that has been made can seem unstable, most of all where that element is among its competing phases.", "In our tests r²SCAN made most magnetic metals' net moments too large, a few by over half. A weak moment can be several times too large, and even a large one may not be real."], "caution": "Some of these results are doubtful; see the notes after them.", "values": {"magnetic_order": "ferromagnetic", "kind_of_order_is_decided_in_this_method": true, "net_moment_μB_per_formula_unit": 9.6, "magnetisation_T": 1.61, "site_moments_μB": {"Co1": 2.01, "Co2": 1.96, "Co3": 2.0, "Co4": 1.96, "Co5": 2.0, "Pt": 0.4}, "spin_polarisation_at_fermi_level_percent": -63, "with_spin_orbit": {"sizes_of_spin_moments_μB": {"Co": 1.99, "Pt": 0.41}, "net_spin_moment_μB_per_formula_unit": 9.63}, "without_it_on_the_same_k_points": {"sizes_of_spin_moments_μB": {"Co": 1.99, "Pt": 0.41}, "net_spin_moment_μB_per_formula_unit": 9.64}, "list_of_orders": [{"order": "parallel spins", "energy_meV_per_magnetic_atom": 0}, {"order": "spins opposed in none of the Co3–Co4 pairs at 2.41 Å, none of the Co2–Co5 pairs at 2.44 Å, none of the Co1–Co4 pairs at 2.49 Å, none of the Co3–Co5 pairs at 2.50 Å and all of the Co1–Co3 pairs at 2.57 Å", "energy_meV_per_magnetic_atom": 89}, {"order": "spins opposed in none of the Co3–Co4 pairs at 2.41 Å, none of the Co2–Co5 pairs at 2.44 Å, all of the Co1–Co4 pairs at 2.49 Å, none of the Co3–Co5 pairs at 2.50 Å and none of the Co1–Co3 pairs at 2.57 Å", "energy_meV_per_magnetic_atom": 135}, {"order": "spins opposed in all of the Co3–Co4 pairs at 2.41 Å, none of the Co2–Co5 pairs at 2.44 Å, none of the Co1–Co4 pairs at 2.49 Å, none of the Co3–Co5 pairs at 2.50 Å and none of the Co1–Co3 pairs at 2.57 Å", "energy_meV_per_magnetic_atom": 181}]}, "structure": {"cell": {"a": 9.284, "b": 2.608, "c": 5.965, "beta": 105.33}, "sites": [["Co", "2a", 0, 0, 0], ["Co", "2a", 0.0505, 0, 0.5781], ["Co", "2a", 0.3425, 0, 0.6477], ["Co", "2a", 0.3896, 0, 0.2693], ["Co", "2a", 0.6693, 0, 0.3303], ["Pt", "2a", 0.718, 0, 0.9218]], "relaxed_in": "r²SCAN", "starting_structure": "a calculated one from the Alexandria database"}, "ground_state": {"method": "r²SCAN", "program": "dft", "energy_above_hull_meV_per_atom": 66}, "notes_on_the_results": {"notes": ["By their coarse meshes of k-points, the list's energies can be several meV off.", "The polarisation is averaged over about 0.1 eV, and is negative since it favours the minority spin.", "The search of magnetic orders also led to another form, with space group Cm and 11.80 Å³ per atom, which is 11 meV per atom lower. That form is ferromagnetic, with moments of up to 2.09 μB within atomic spheres.", "Another structure of this formula, one from Alexandria in space group P-62m, lies 20 meV per atom below the crystal.", "This is the lowest state, but for one that is told of below, found from 42 collinear starts. The list's distances and energies, per Co, are from rougher runs with fewer k-points, on the structure relaxed from parallel spins. With the two compared states relaxed and with the full k-points, the best other state lies 57 meV per Co higher. The list leaves out further states, from +149 up.", "The best other state, which lay at +89 meV per Co in the rougher runs, has relaxed into a structure that differs from the ground state's by a strain of up to 6.1% and shifts of up to 0.27 Å. A start with parallel spins that is relaxed from there ends in another form, 11 meV per atom below the one whose results are given here. So the difference between the orders holds a change of structure, and isn't only a coupling of the spins."]}}